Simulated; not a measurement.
{"formula": "YScIr", "space_group": "P-62m", "property": "relaxed structure and formation energy", "method": {"name": "r²SCAN", "program": "dft", "known_error": "On alloys and other crystals with few anions or none in our tests, it missed measured formation enthalpies by 0.05 eV per atom and volumes by 1.5% on average. Its competing phases and elements may have used any of our builds. Put on one zero, their energies agreed within 0.13 meV per atom in nine of ten, but about one magnetic run in fifty ended in another state."}, "notes": ["A learned potential took the relaxation's first steps, and DFT finished it. No distortion of lower symmetry was looked for, except any that an order of spins or orbitals brings, so the crystal may be unstable against one.", "The values with spin–orbit coupling rest on a further run, with no atom moved. All the others leave it out.", "The hull is built from a list of measured and predicted phases of these elements, in the same method. Most of those were relaxed by a learned potential and then loosely by DFT, which in a few left the potential's cell as it was.", "In our tests the cohesive energies of 22 transition metals missed by 0.4 eV per atom on average, and a compound carries its elements' errors in proportion.", "The states at the Fermi level are averaged over about 0.1 eV.", "A label such as Ir1 counts that element's sites, in the structure's order.", "The formation energy is relative to hcp Y (ferromagnetic in r²SCAN, unlike the real metal; the moments lower that metal by about 40 meV per Y atom), hcp Sc (ferromagnetic in r²SCAN, unlike the real metal; the moments lower that metal by about 40 meV per Sc atom) and fcc Ir."], "caution": "Some of these results are doubtful; see the notes after them.", "structure": {"cell": {"a": 7.12, "c": 4.46}, "sites": [["Y", "3f", 0.4142, 0, 0], ["Sc", "3g", 0.7468, 0, 0.5], ["Ir", "1a", 0, 0, 0], ["Ir", "2d", "1/3", "2/3", 0.5]], "relaxed_in": "r²SCAN", "before_relaxation": {"source": "a calculated one from the Alexandria database", "space_group": "P-62m", "cell": {"a": 7.173, "c": 4.434}, "sites": [["Y", "3f", 0.414, 0, 0], ["Sc", "3g", 0.7469, 0, 0.5], ["Ir", "1a", 0, 0, 0], ["Ir", "2d", "1/3", "2/3", 0.5]]}}, "values": {"formation_energy_eV_per_atom": -0.808, "energy_above_hull_meV_per_atom": 37, "cohesive_energy_eV_per_atom": 5.9, "band_gap_eV": 0.0, "states_at_fermi_level_per_eV_per_atom": 1.3, "unenhanced_sommerfeld_coefficient_mJ_per_K2_per_mol_of_atoms": 3.06, "density_g_per_cm3": 8.3, "volume_Å3_per_atom": 21.75, "magnetic_order": "none", "formation_energy_with_spin_orbit_eV_per_atom": -0.81, "band_gap_with_spin_orbit_eV": 0.0, "states_at_fermi_level_with_spin_orbit_per_eV_per_atom": 1.12, "dimensions_of_bonding": 3, "is_polar": false, "nearest_neighbours_Å": {"Sc–Ir": 2.7, "Y–Ir": 2.95}, "neighbours": {"Y": "5 Ir (1 at 2.95 and 4 at 3.09 Å), 6 Sc (2 at 3.25 and 4 at 3.41 Å) and 4 Y at 3.71 Å", "Sc": "4 Ir (2 at 2.70 and 2 at 2.87 Å), 2 Sc at 3.12 Å and 6 Y (2 at 3.25 and 4 at 3.41 Å) [distorted cuboctahedron]", "Ir1": "6 Sc at 2.87 Å and 3 Y at 2.95 Å", "Ir2": "3 Sc at 2.70 Å and 6 Y at 3.09 Å"}, "lowest_mixture_of_other_formulas": [{"formula": "Y7Ir3", "space_group": "Pnma", "share_of_atoms": 0.476, "formation_energy_eV_per_atom": -0.713, "structure_is_by_analogy": true}, {"formula": "Sc11Ir4", "space_group": "Fm-3m", "share_of_atoms": 0.306, "formation_energy_eV_per_atom": -0.746, "structure_is_from": "the Materials Project"}, {"formula": "ScIr", "space_group": "Pm-3m", "share_of_atoms": 0.218, "formation_energy_eV_per_atom": -1.122, "structure_is_from": "the Materials Project"}], "energy_above_that_mixture_meV_per_atom": 4}, "notes_on_the_results": {"notes": ["The crystal lies 37 meV per atom above another structure of this formula, one built by analogy with a form of CeIrAl, in space group Pnma. That structure has a formation energy of −0.846 eV per atom and 22.0 Å³ per atom, and is listed with 12 atoms in its primitive cell. On its own mesh of k-points, that structure's gap is zero in r²SCAN.", "The relaxed crystal is itself among the listed phases, one from Alexandria.", "No lower state came from starting with parallel or opposed spins.", "Spin–orbit coupling's change in the states at the Fermi level is so large that it may come from a sharp peak in the density of states, and is then unreliable."]}, "run_times": {"relaxation_and_ground_state": ["The learned potential PET-MAD, first guess at the structure, which DFT may not use (9 atoms): 13 s on 4 vCPUs (Intel Xeon).", "r²SCAN single point, 16 runs: from 10 s (9 atoms, 200 k-points, light settings) to 55 s (18 atoms, 100 k-points, spin-polarised, light settings) on 4 vCPUs, summing to 7.0 min.", "r²SCAN single point, 4 runs (spin-polarised, light settings): from 17 s (9 atoms, 200 k-points) to 30 s (18 atoms, 144 k-points) on 16 vCPUs, summing to 95 s.", "r²SCAN relaxation (9 atoms, 243 k-points, 6 steps): 22 s on 4 vCPUs (AMD EPYC).", "r²SCAN single point with band energies (9 atoms, 324 k-points, bands at 116 k-points): 11 s on 16 vCPUs (AMD EPYC).", "r²SCAN single point with density of states (9 atoms, 112 k-points, 896-point k-mesh for the density of states): 17 s on 4 vCPUs (AMD EPYC).", "r²SCAN+SOC single point with density of states (9 atoms, 112 k-points, 896-point k-mesh for the density of states): 21 s on 16 vCPUs (Intel Xeon).", "Together these used 65 vCPU-minutes."]}}